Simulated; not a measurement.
{"material": "amorphous SiO₂/largely crystalline HfO₂ with an oxide layer of 75% Sc and 25% Y", "family": "dipole layers between amorphous silica and largely crystalline hafnia", "design": {"dopant": "Y", "codopant": "Sc", "share": 75}, "added_cations_1e14_per_cm2": {"Sc": 5.44, "Y": 1.81}, "method": "Learned potentials made this structure. NEP89 quenched the two films, and PET-MAD relaxed them, and then, with every mass set to 25 u, melted the middle of the stack at 5000 K, held it at 3200 K for 4.5 ps, cooled it to 1400 K in 9 ps and then to 100 K, and relaxed it. r²SCAN at 500 eV (PAW, Γ point, dipole correction) then relaxed it for up to 12 steps, towards 0.12 eV/Å. Atoms tagged 0 stayed where the potentials put them, and those tagged 2 moved as one body. The undoped stacks' and crystalline oxides' values were calculated beforehand in the DFT code, with the same PAW files. A threshold shift is the vacuum step of a blank, which is the same stack with a layer of HfO₂, less this stack's.", "check_against_measurements": "This method missed its check: for six elements, differences between mean shifts were 0.32 V off, where 0.25 was allowed and predicting no change gives 0.44. That supports a large change's direction, and not its size. The other quantities are unchecked. Measured with Sc alone, in other stacks: −0.05 V for a whole film of its oxide, with fixed charge taken out (Adachi et al., ECS Transactions 11(4), 157, 2007). Measured with Y alone, in other stacks: −0.14 V for 0.1 nm of its oxide, and −0.22 V for 0.7 nm (Zheng et al., IEEE Transactions on Electron Devices, 2022).", "limits": "There is no silicon channel, gate metal or fixed charge, and the layer was put at the interface by hand. The potentials have no explicit long-range electrostatics. PET-MAD's energies favour large dipoles more than r²SCAN's do, so it probably exaggerates differences between layers. The slab's free faces can set its gap. The melt's height is fixed by an assumed volume for each oxide, which the added thickness mostly repeats.", "note": "This is one small glass. Its step scatters from glass to glass by 0.6 to 1.2 V, depending on the layer, so only the mean of many is a prediction. A state's shares are as the DFT code divides it among the atoms, and another division would give other shares.", "zero_of_the_shifts": "The blank only adds HfO₂ to HfO₂, which should shift nothing, yet its vacuum step lies 0.26 ± 0.05 V from that of the stack with no layer, for an unknown cause. So the zero of these shifts is unsure by about that much, and those from the blank were mostly more negative than the measured ones. This layer's mean shift is negative from the blank and positive from the stack with no layer, so the calculation doesn't show which way it moves a threshold.", "threshold_shift_of_all_cells_V": {"mean": -0.136, "standard_error": 0.066, "cells": 128, "mean_from_the_stack_with_no_layer": 0.129}, "r2SCAN": {"vacuum_step_hafnia_less_silica_eV": -0.463, "slab_gap_eV": 4.314, "highest_filled_state_shares": {"Si": 0.0, "O": 0.96, "Hf": 0.04, "Sc": 0.0, "Y": 0.0}, "lowest_empty_state_shares": {"Si": 0.01, "O": 0.26, "Hf": 0.11, "Sc": 0.6, "Y": 0.01}, "threshold_shift_V": -1.378, "largest_force_left_eV_per_angstrom": 0.626, "dopants": {"Sc": {"effective_coordination_number": 4.76, "oxygen_bond_angstrom": 2.074, "share_of_its_oxygens_on_Si": 0.38, "share_of_its_oxygens_on_Hf": 0.62}, "Y": {"effective_coordination_number": 5.32, "oxygen_bond_angstrom": 2.246, "share_of_its_oxygens_on_Si": 0.58, "share_of_its_oxygens_on_Hf": 0.42}}, "Si_O_Si_bridges": 42, "oxygens_on_one_Si": 12, "O_O_bonds": 0}, "structure_from_the_learned_potentials": {"cell_angstrom": [10.5, 10.5, 29.0], "elements": "Si O O O O Si Si O O O Si O Si O O Si Si O Si Si O O O O O O O Si O O Si O O O O O O O Si O Si Si O O Si O Si O O O O Si O O O O Si O O O Si O O Si O O Si O O Si Si Si O O O O Hf O O Hf Hf O O O O O Hf O O O O O Hf O O O Hf O O O O O O Hf O O Hf Hf Hf O O O O O Hf O O Hf Hf Hf O O Hf O O Hf O O O O Hf Hf O O Hf O Hf O Hf Hf O Hf Hf O Sc O Sc O Y O O O O O Sc Sc O O Sc Sc O O Y O", "tags": "11111010010010001101010101001101001111001001101010010010000111100101101111211121121112111212112221221111212212122111111222222121212211222212222211111111111111111111", "positions_angstrom": [[6.778, 4.001, 14.759], [8.063, 7.136, 13.156], [4.623, 9.466, 13.389], [8.015, 10.062, 13.231], [7.822, 4.244, 13.516], [1.683, 9.349, 5.997], [9.166, 6.894, 9.69], [3.358, 4.165, 8.593], [4.925, 0.256, 5.755], [8.706, 8.156, 10.681], [9.61, 0.079, 6.182], [5.833, 0.377, 8.222], [5.856, 1.494, 16.113], [0.012, 7.313, 8.874], [5.95, 8.423, 5.426], [5.747, 9.278, 8.492], [7.701, 2.19, 10.015], [2.244, 4.444, 12.882], [7.364, 8.308, 6.27], [4.838, 2.169, 10.878], [2.105, 6.207, 7.841], [10.284, 4.165, 12.492], [8.967, 1.576, 6.004], [7.472, 4.61, 16.113], [4.511, 8.769, 7.546], [5.589, 8.602, 9.932], [7.072, 8.589, 7.853], [4.584, 9.181, 5.952], [8.108, 0.803, 10.782], [1.164, 2.442, 11.258], [1.116, 0.447, 8.302], [4.746, 3.418, 11.833], [8.209, 4.13, 6.694], [3.106, 8.949, 5.274], [0.082, 7.75, 12.804], [5.205, 7.105, 12.053], [6.12, 2.383, 9.915], [4.955, 0.699, 11.586], [8.014, 2.541, 6.926], [8.266, 6.064, 8.594], [8.806, 0.527, 12.215], [0.682, 6.831, 7.469], [0.907, 7.991, 6.391], [10.384, 0.191, 12.064], [9.242, 7.278, 12.065], [1.533, 2.036, 8.288], [1.206, 0.823, 11.342], [8.243, 2.182, 8.498], [1.623, 4.932, 10.34], [2.145, 10.183, 7.309], [6.48, 2.259, 6.518], [3.858, 10.137, 12.132], [10.131, 0.107, 7.739], [10.202, 5.732, 6.813], [6.767, 2.367, 15.034], [7.892, 6.78, 6.1], [8.597, 5.654, 7.044], [3.987, 2.076, 7.328], [8.492, 9.428, 5.862], [9.462, 5.991, 11.02], [1.232, 4.035, 11.718], [3.733, 6.503, 9.93], [8.307, 3.363, 10.962], [5.31, 1.259, 6.959], [0.48, 10.253, 5.303], [3.543, 1.938, 9.919], [3.064, 2.584, 8.526], [1.242, 0.093, 9.883], [2.732, 6.924, 14.571], [2.675, 5.5, 9.16], [4.472, 7.72, 10.743], [8.831, 3.499, 12.49], [2.303, 0.549, 17.806], [9.048, 2.768, 18.008], [1.902, 9.317, 21.912], [0.186, 0.612, 19.998], [6.48, 8.798, 17.04], [6.008, 2.326, 17.528], [8.901, 9.317, 21.91], [3.458, 9.359, 18.37], [1.887, 6.786, 19.544], [3.653, 8.99, 23.725], [4.442, 8.238, 17.008], [3.467, 5.332, 20.028], [1.424, 3.206, 18.852], [1.898, 1.344, 21.71], [0.322, 3.274, 17.103], [0.151, 5.788, 20.049], [3.885, 2.544, 19.386], [5.402, 4.065, 21.91], [7.17, 2.605, 19.698], [8.902, 4.068, 21.914], [5.331, 6.48, 19.588], [5.35, 4.642, 14.556], [3.651, 1.298, 23.665], [0.15, 6.55, 23.675], [3.653, 10.429, 22.194], [7.112, 5.353, 20.05], [7.152, 6.548, 23.67], [1.903, 4.068, 21.909], [9.622, 8.322, 19.213], [7.212, 0.098, 20.073], [3.603, 0.105, 20.084], [5.556, 1.295, 19.504], [0.154, 3.739, 23.724], [6.698, 7.665, 18.803], [5.401, 7.844, 23.3], [0.151, 10.431, 22.195], [7.255, 4.02, 18.233], [7.15, 3.739, 23.726], [6.808, 0.146, 16.1], [0.151, 8.992, 23.724], [8.899, 1.345, 21.714], [5.344, 10.26, 18.198], [3.381, 4.126, 18.237], [8.783, 5.475, 18.016], [0.396, 1.794, 15.856], [8.8, 1.168, 19.411], [8.811, 6.661, 19.623], [8.901, 7.845, 23.301], [8.903, 6.596, 21.716], [3.653, 6.548, 23.672], [5.401, 2.593, 23.3], [5.399, 1.344, 21.714], [0.151, 1.298, 23.667], [2.023, 1.463, 19.623], [7.15, 8.99, 23.725], [1.57, 8.448, 18.352], [5.399, 6.592, 21.717], [2.433, 9.645, 15.226], [8.902, 2.593, 23.3], [1.901, 7.846, 23.304], [8.379, 7.972, 16.741], [3.756, 7.833, 19.678], [0.152, 5.183, 22.201], [5.403, 9.315, 21.908], [3.652, 5.182, 22.199], [7.152, 1.297, 23.671], [10.152, 8.883, 17.356], [7.152, 5.18, 22.199], [1.9, 6.596, 21.72], [1.902, 2.593, 23.296], [7.153, 10.431, 22.197], [3.651, 3.739, 23.724], [6.622, 8.474, 13.266], [2.436, 3.661, 16.478], [4.003, 8.391, 15.018], [2.428, 0.397, 12.355], [4.232, 5.166, 12.85], [5.305, 4.962, 18.169], [3.421, 8.888, 11.161], [8.886, 1.948, 13.108], [10.447, 4.726, 15.845], [9.091, 0.099, 17.692], [8.952, 6.11, 16.089], [0.92, 8.408, 14.442], [2.234, 5.821, 17.816], [4.333, 1.291, 15.709], [1.769, 5.668, 15.806], [2.381, 1.024, 15.831], [10.204, 9.669, 15.404], [6.109, 8.121, 15.126], [8.874, 0.785, 15.346], [0.336, 7.228, 16.038]]}, "structure_after_r2SCAN": {"cell_angstrom": [10.5, 10.5, 29.0], "elements": "Si O O O O Si Si O O O Si O Si O O Si Si O Si Si O O O O O O O Si O O Si O O O O O O O Si O Si Si O O Si O Si O O O O Si O O O O Si O O O Si O O Si O O Si O O Si Si Si O O O O Hf O O Hf Hf O O O O O Hf O O O O O Hf O O O Hf O O O O O O Hf O O Hf Hf Hf O O O O O Hf O O Hf Hf Hf O O Hf O O Hf O O O O Hf Hf O O Hf O Hf O Hf Hf O Hf Hf O Sc O Sc O Y O O O O O Sc Sc O O Sc Sc O O Y O", "tags": "11111010010010001101010101001101001111001001101010010010000111100101101111211121121112111212112221221111212212122111111222222121212211222212222211111111111111111111", "positions_angstrom": [[6.409, 4.104, 14.259], [8.249, 7.016, 13.224], [4.683, 9.335, 13.322], [8.045, 9.952, 13.113], [7.552, 4.318, 13.088], [1.683, 9.349, 5.997], [9.166, 6.875, 9.683], [3.358, 4.165, 8.593], [4.925, 0.256, 5.755], [8.62, 8.076, 10.701], [9.61, 0.079, 6.182], [5.833, 0.377, 8.222], [5.46, 1.502, 15.468], [0.012, 7.313, 8.874], [5.95, 8.423, 5.426], [5.747, 9.278, 8.492], [7.611, 2.121, 9.956], [1.982, 4.495, 12.996], [7.364, 8.308, 6.27], [4.73, 2.185, 10.894], [2.105, 6.207, 7.841], [10.157, 4.033, 12.359], [8.967, 1.576, 6.004], [7.203, 4.609, 15.577], [4.511, 8.769, 7.546], [5.622, 8.651, 9.939], [7.072, 8.589, 7.853], [4.584, 9.181, 5.952], [7.996, 0.721, 10.688], [1.286, 2.392, 11.307], [1.116, 0.447, 8.302], [4.487, 3.505, 11.71], [8.209, 4.13, 6.694], [3.106, 8.949, 5.274], [0.189, 7.813, 12.564], [5.264, 7.139, 11.955], [6.038, 2.364, 9.954], [4.835, 0.78, 11.708], [8.014, 2.541, 6.926], [8.266, 6.064, 8.594], [8.718, 0.501, 12.113], [0.682, 6.831, 7.469], [0.907, 7.991, 6.391], [10.306, 0.258, 11.986], [9.325, 7.245, 12.028], [1.533, 2.036, 8.288], [1.195, 0.773, 11.349], [8.243, 2.182, 8.498], [1.692, 4.906, 10.405], [2.145, 10.183, 7.309], [6.48, 2.259, 6.518], [3.835, 10.103, 12.197], [10.131, 0.107, 7.739], [10.202, 5.732, 6.813], [6.17, 2.508, 14.359], [7.892, 6.78, 6.1], [8.597, 5.654, 7.044], [3.987, 2.076, 7.328], [8.492, 9.428, 5.862], [9.56, 5.967, 10.981], [1.148, 3.973, 11.724], [3.729, 6.513, 9.948], [8.3, 3.324, 10.767], [5.31, 1.259, 6.959], [0.48, 10.253, 5.303], [3.514, 1.851, 9.874], [3.064, 2.584, 8.526], [1.264, 0.072, 9.88], [2.735, 6.859, 14.084], [2.675, 5.5, 9.16], [4.487, 7.781, 10.702], [8.678, 3.46, 12.32], [1.96, 0.499, 17.207], [8.6, 2.407, 17.111], [1.546, 9.234, 21.167], [-0.18, 0.511, 19.23], [6.582, 8.924, 16.821], [5.557, 2.354, 16.894], [8.545, 9.234, 21.166], [3.203, 9.286, 17.64], [1.441, 6.763, 18.86], [3.297, 8.908, 22.98], [4.612, 7.852, 16.873], [3.152, 5.328, 19.309], [1.047, 3.171, 18.215], [1.542, 1.261, 20.966], [-0.166, 3.478, 16.661], [-0.183, 5.508, 19.394], [3.507, 2.528, 18.748], [5.046, 3.982, 21.166], [6.863, 2.523, 19.031], [8.546, 3.986, 21.169], [4.974, 6.61, 18.764], [5.141, 5.059, 14.125], [3.295, 1.215, 22.92], [-0.206, 6.467, 22.931], [3.297, 10.346, 21.449], [6.8, 5.268, 19.269], [6.796, 6.466, 22.925], [1.547, 3.985, 21.164], [9.875, 7.955, 18.733], [6.832, 0.006, 19.332], [3.278, 0.06, 19.345], [5.157, 1.293, 18.809], [-0.202, 3.656, 22.979], [6.705, 7.713, 18.516], [5.045, 7.761, 22.556], [-0.205, 10.348, 21.45], [6.873, 3.968, 17.587], [6.794, 3.656, 22.981], [6.561, 0.273, 15.535], [-0.205, 8.909, 22.979], [8.543, 1.262, 20.969], [5.049, 10.252, 17.502], [3.058, 4.134, 17.6], [8.701, 5.077, 17.384], [0.141, 1.974, 15.417], [8.415, 1.07, 18.769], [8.554, 6.504, 18.846], [8.545, 7.762, 22.557], [8.547, 6.513, 20.972], [3.297, 6.465, 22.928], [5.045, 2.51, 22.555], [5.043, 1.261, 20.97], [-0.205, 1.215, 22.922], [1.675, 1.437, 18.935], [6.794, 8.907, 22.98], [1.417, 8.358, 17.532], [5.043, 6.509, 20.972], [2.759, 9.324, 15.32], [8.546, 2.51, 22.555], [1.545, 7.763, 22.56], [8.338, 7.649, 16.532], [3.342, 7.833, 19.073], [-0.204, 5.1, 21.457], [5.047, 9.232, 21.164], [3.296, 5.099, 21.455], [6.796, 1.214, 22.927], [10.076, 8.688, 16.826], [6.796, 5.098, 21.454], [1.544, 6.513, 20.975], [1.546, 2.51, 22.552], [6.797, 10.348, 21.453], [3.295, 3.656, 22.98], [6.68, 8.417, 13.116], [2.171, 3.649, 15.834], [4.162, 8.013, 14.864], [2.318, 0.235, 12.464], [3.909, 5.363, 12.502], [4.974, 4.973, 17.459], [3.421, 8.928, 11.106], [8.652, 1.932, 12.974], [10.135, 4.722, 15.127], [8.558, -0.333, 17.167], [8.716, 6.115, 15.241], [1.154, 8.419, 14.165], [1.734, 5.706, 17.155], [3.933, 1.247, 15.09], [1.538, 5.372, 14.986], [1.988, 0.897, 15.31], [10.544, 9.884, 15.165], [6.283, 8.082, 14.963], [8.772, 0.839, 15.213], [0.122, 7.214, 15.364]]}, "run_times": ["melt and quench of 2 cells with the learned potential PET-MAD, 64 runs (164 atoms): 3,015 to 5,520 s each on 4 vCPUs (AMD EPYC, Intel Xeon).", "r²SCAN relaxation, 128 runs (164 atoms): 101 to 997 s each on 16 vCPUs (AMD EPYC, Intel Xeon).", "HSE06 single point, 4 runs (164 atoms): 421 to 898 s each on 16 vCPUs (AMD EPYC, Intel Xeon)."]}